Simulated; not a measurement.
{"formula": "C4H6O6", "space_group": "P-1", "property": "electric field gradients and quadrupole couplings", "method": {"name": "r²SCAN+rVV10", "program": "dft", "known_error": "In our tests on 74 crystals, 83 quadrupole couplings of various elements lay typically 10% from the measured ones, and within 25% four times in five, though small ones can be far off."}, "notes": ["The gradients are for atoms at rest. Vzz is the tensor's principal value of largest size. A coupling is the size of eQVzz/h, for the isotope's tabulated quadrupole moment Q (Stone, IAEA, INDC(NDS)-0833, 2021). A site's number counts its element's sites in the structure's order.", "Our tests had no ²H. Where water or a CH₃, NH₃ or NH₄ group turns, a measured coupling is an average, and can be far smaller.", "The remaining notes are on the crystal's structure and ground state.", "In a crystal of molecules, the gap in r²SCAN+rVV10 was typically 35 to 45% narrower than by G₀W₀ in our tests."], "caution": "Some of these results are doubtful; see the notes after them.", "structure": {"cell": {"a": 4.773, "b": 6.306, "c": 9.016, "alpha": 75.2, "beta": 89.53, "gamma": 78.42}, "sites": [["C", "2i", 0.0582, 0.2965, 0.3068], ["C", "2i", 0.0678, 0.8147, 0.8048], ["C", "2i", 0.1758, 0.1017, 0.1028], ["C", "2i", 0.1824, 0.6071, 0.6037], ["H", "2i", 0.0888, 0.5766, 0.1553], ["H", "2i", 0.1421, 0.9617, 0.7354], ["H", "2i", 0.2053, 0.1642, 0.3889], ["H", "2i", 0.4542, 0.6251, 0.8559], ["H", "2i", 0.4667, 0.693, 0.4615], ["H", "2i", 0.4599, 0.1034, 0.8749], ["O", "2i", 0.1826, 0.1771, 0.9631], ["O", "2i", 0.213, 0.4566, 0.2319], ["O", "2i", 0.2545, 0.4058, 0.615], ["O", "2i", 0.2785, 0.6662, 0.9083], ["O", "2i", 0.3024, 0.7618, 0.5177], ["O", "2i", 0.3748, 0.9476, 0.1874]], "relaxed_in": "r²SCAN+rVV10", "starting_structure": "a measured one from the Crystallography Open Database"}, "values": {"sites": {"C1": {"Vzz_1e21_V_per_m2": 3.06, "asymmetry": 0.54}, "C2": {"Vzz_1e21_V_per_m2": 2.61, "asymmetry": 0.55}, "C3": {"Vzz_1e21_V_per_m2": 4.12, "asymmetry": 0.74}, "C4": {"Vzz_1e21_V_per_m2": 4.0, "asymmetry": 0.79}, "H1": {"Vzz_1e21_V_per_m2": 3.47, "asymmetry": 0.16, "isotope": "2H", "quadrupole_coupling_size_MHz": 0.24, "highest_NQR_line_MHz": 0.189}, "H2": {"Vzz_1e21_V_per_m2": 2.53, "asymmetry": 0.05, "isotope": "2H", "quadrupole_coupling_size_MHz": 0.175, "highest_NQR_line_MHz": 0.133}, "H3": {"Vzz_1e21_V_per_m2": 2.6, "asymmetry": 0.06, "isotope": "2H", "quadrupole_coupling_size_MHz": 0.179, "highest_NQR_line_MHz": 0.137}, "H4": {"Vzz_1e21_V_per_m2": 3.37, "asymmetry": 0.15, "isotope": "2H", "quadrupole_coupling_size_MHz": 0.233, "highest_NQR_line_MHz": 0.183}, "H5": {"Vzz_1e21_V_per_m2": 2.26, "asymmetry": 0.17, "isotope": "2H", "quadrupole_coupling_size_MHz": 0.156, "highest_NQR_line_MHz": 0.124}, "H6": {"Vzz_1e21_V_per_m2": 2.33, "asymmetry": 0.15, "isotope": "2H", "quadrupole_coupling_size_MHz": 0.161, "highest_NQR_line_MHz": 0.127}, "O1": {"Vzz_1e21_V_per_m2": -12.2, "asymmetry": 0.44, "Vzz_axis": "at 88° to its shortest bond (to C)", "isotope": "17O", "quadrupole_coupling_size_MHz": 7.53, "highest_NQR_line_MHz": 2.18}, "O2": {"Vzz_1e21_V_per_m2": -16.5, "asymmetry": 0.95, "Vzz_axis": "at 88° to the line to its nearest atom, an H", "isotope": "17O", "quadrupole_coupling_size_MHz": 10.2, "highest_NQR_line_MHz": 2.72}, "O3": {"Vzz_1e21_V_per_m2": -12.9, "asymmetry": 0.3, "Vzz_axis": "at 87° to its shortest bond (to C)", "isotope": "17O", "quadrupole_coupling_size_MHz": 8.0, "highest_NQR_line_MHz": 2.36}, "O4": {"Vzz_1e21_V_per_m2": 16.7, "asymmetry": 0.97, "Vzz_axis": "at 47° to the line to its nearest atom, an H", "isotope": "17O", "quadrupole_coupling_size_MHz": 10.4, "highest_NQR_line_MHz": 2.76}, "O5": {"Vzz_1e21_V_per_m2": 12.3, "asymmetry": 0.18, "Vzz_axis": "at 46° to the line to its nearest atom, an H", "isotope": "17O", "quadrupole_coupling_size_MHz": 7.6, "highest_NQR_line_MHz": 2.27}, "O6": {"Vzz_1e21_V_per_m2": 12.4, "asymmetry": 0.08, "Vzz_axis": "at 44° to the line to its nearest atom, an H", "isotope": "17O", "quadrupole_coupling_size_MHz": 7.67, "highest_NQR_line_MHz": 2.3}}}, "ground_state": {"method": "r²SCAN+rVV10", "program": "dft", "energy_above_hull_meV_per_atom": 125, "magnetic_order": "none"}, "notes_on_the_results": {"notes": ["By Löwdin's projections, O2's p orbital along the axis of Vzz holds 1.90 electrons, and the two across it 1.50 each on average; O3's p orbital along the axis of Vzz holds 1.80 electrons, and the two across it 1.49 each on average; O4's p orbital along the axis of Vzz holds 1.31 electrons, and the two across it 1.80 each on average. These counts move charge from anions to cations, so they compare only between sites with like neighbours, and to about 0.03 electron. In our tests such counts followed large changes of a gradient, but not always those of about 10%.", "Where the asymmetry is near 1, Vzz's sign and axis say little.", "The remaining notes are on the crystal's structure and ground state.", "Its volume ends 7% smaller than in the measured structure from which it began. The calculation leaves out thermal and zero-point expansion."]}, "run_times": {"this_property": ["r²SCAN+rVV10 single point with electric field gradients (32 atoms, 160 k-points): 13 s on 16 vCPUs (AMD EPYC).", "r²SCAN+rVV10 single point (32 atoms, 160 k-points): 15 s on 16 vCPUs (AMD EPYC).", "Together these used 7.5 vCPU-minutes."]}}